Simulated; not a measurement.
{"formula": "C18H24FeN14O6", "space_group": "R-3", "property": "effective masses", "method": {"name": "r²SCAN+rVV10 without spin–orbit coupling or phonons, as the bare bands' conductivity masses, averaged over each edge's carriers at 300 K", "program": "The DFT code and BoltzTraP2 26.3.1"}, "notes": ["A carrier's mass is the harmonic mean over directions.", "The distance to the next band is the least at one k-point, among the states within 0.1 eV of the edge.", "A density-of-states mass gives the effective density of states at 300 K, and can lie under the conductivity mass where a band isn't parabolic.", "Spin–orbit coupling splits a degenerate valence top, and can make the holes' density-of-states mass lighter.", "Values are capped at 50 mₑ. A heavier mass is only rough, and the interpolation's noise can make it far too light.", "Coordinates of k are in the reciprocal axes of the conventional cell."], "caution": "Some of these results are doubtful; see the notes after them.", "structure": {"cell": {"a": 12.077, "c": 13.932}, "sites": [["Fe", "3a", 0, 0, 0], ["C", "18f", 0.0047, 0.1623, 0.17], ["C", "18f", 0.0455, 0.4267, 0.8584], ["C", "18f", 0.06, 0.5041, 0.7135], ["O", "18f", 0.0484, 0.9291, 0.3937], ["N", "6c", 0, 0, 0.3936], ["N", "18f", 0.0228, 0.5756, 0.2205], ["N", "18f", 0.045, 0.1537, 0.079], ["H", "18f", -0.0005, 0.3728, 0.922], ["H", "18f", 0.0312, 0.5182, 0.6436], ["H", "18f", 0.0531, 0.9212, 0.7869], ["H", "18f", 0.0361, 0.8223, 0.5639]], "relaxed_in": "r²SCAN+rVV10", "starting_structure": "a measured one from the Crystallography Open Database"}, "values": {"electron_mass_mₑ": "over 50", "electron_masses_by_direction_mₑ": {"in the ab plane": "over 50", "along c": "over 50"}, "electron_density_of_states_mass_mₑ": 19, "effective_density_of_conduction_states_at_300_K_per_cm3": 2.1e+21, "conduction_bottom_at": "near k = (0, 0.04, 0.34)", "distance_to_the_next_conduction_band_eV": 0.42, "hole_mass_mₑ": "over 50", "hole_masses_by_direction_mₑ": {"in the ab plane": "over 50", "along c": "over 50"}, "hole_density_of_states_mass_mₑ": 33, "effective_density_of_valence_states_at_300_K_per_cm3": 4.8e+21, "valence_top_at": "zone-boundary point k = (0, 1, 0.5)", "distance_to_the_next_valence_band_eV": 0.0}, "ground_state": {"method": "r²SCAN+rVV10", "program": "dft", "energy_above_hull_meV_per_atom": 291, "magnetic_order": "none"}, "notes_on_the_results": {"notes": ["Electrons, whose edge lies at a point near k = (0, 0.04, 0.34): 160 mₑ in the ab plane and 110 along c, with a harmonic mean of 140. Their density-of-states mass, with all bands and valleys, is 19.0 mₑ. At the edge's own wavevector, the next band lies 0.48 eV higher. Among the states within 0.1 eV of the edge, that vertical distance falls to about 0.42 eV.", "Holes, whose edge lies at the zone-boundary point k = (0, 1, 0.5): 200 mₑ in the ab plane and 230 along c, with a harmonic mean of 210. Their density-of-states mass, with all bands and valleys, is 33.2 mₑ. Two bands meet at the edge, to within 5 meV.", "The gap of these bands, 1.57 eV, is well under HSE06's with spin–orbit coupling, 3.10, so their edges may be other states than the real ones, or have other shapes.", "The remaining notes are on the crystal's structure and ground state.", "Its volume ends 10% smaller than in the measured structure from which it began. The calculation leaves out thermal and zero-point expansion.", "An atom of Fe has a shortest bond of 1.99 Å, against 2.20 in the starting structure. So it may have ended in a lower spin state than the real crystal's, and then the structure, moments and gap aren't the real one's.", "In our tests on crystals of molecules, so narrow a gap in r²SCAN+rVV10 was typically 40 to 50% narrower than HSE06's."], "on_the_method": {"known_error": "We have no test on crystals of molecules or on bands as narrow as its electrons' and holes', whose masses depend strongly on the functional, and whose real carriers often hop as small polarons."}}, "run_times": {"this_property": ["r²SCAN+rVV10 single point with band energies, 5 runs (63 atoms, 3×3×3 k-mesh): from 11 s (bands at 20 k-points) to 41 s (bands at 320 k-points) on 16 vCPUs, summing to 1.9 min.", "BoltzTraP2, band interpolation and Boltzmann transport (63 atoms, 5 bands, 20 irreducible k-points): 2 s on 4 vCPUs (Intel Xeon).", "Together these used 30 vCPU-minutes."]}}